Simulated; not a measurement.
{"formula": "Rb4PbBr6", "space_group": "R-3c", "property": "refractive index and optical absorption", "method": {"name": "r²SCAN+rVV10 by independent particles, moved to HSE06's gap, without excitons, local fields, phonons or spin–orbit coupling", "program": "dft", "known_error": "In our tests on 54 crystals with direct gaps over 1.2 eV, it missed the refractive index measured below the gap by 3% on average, while Abbe numbers were about a quarter too high, and absorption near the edge was often only half the measured."}, "notes": ["If p, d or f levels of Pb form a band edge, spin–orbit coupling mixes them, which can brighten a weak or forbidden transition, though not one that parity forbids.", "The onsets share the error of HSE06's gap. In our tests on ten halides of Tl or Pb, HSE06 without spin–orbit coupling missed the measured gap by 0.3 eV on average, either way.", "In our tests on five halides of Tl or Pb, HSE06's gap with the coupling was 0.4 to 1.0 eV narrower than the measured one.", "The remaining notes are on the crystal's structure and ground state.", "Without spin–orbit coupling, the gap in r²SCAN+rVV10 of a halide of Tl or Pb is typically about 10% too narrow.", "With spin–orbit coupling a gap in r²SCAN+rVV10 is usually too narrow, so it needn't be nearer the real one than the gap without."], "caution": "Some of these results are doubtful; see the notes after them.", "values": {"refractive_index_at_long_wavelengths": 1.79, "electronic_permittivity": 3.22, "refractive_index_at_589_nm": 1.84, "refractive_index_at_589_nm_by_polarisation": {"across c": 1.84, "along c": 1.85}, "birefringence_at_long_wavelengths": 0.006, "birefringence_at_589_nm": 0.006, "abbe_number": 22, "onset_of_direct_absorption_at_1_per_μm_eV": 4.85, "onset_above_band_gap_eV": 0.08, "onset_of_direct_absorption_at_10_per_μm_eV": 4.89, "direct_absorption_at_589_nm_per_μm": 0, "efficiency_of_an_ideal_solar_cell_0.5_μm_thick_by_direct_absorption_percent": 0.0}, "structure": {"cell": {"a": 13.19, "c": 16.374}, "sites": [["Rb", "6a", 0, 0, 0.25], ["Rb", "18e", 0.3823, 0, 0.25], ["Pb", "6b", 0, 0, 0], ["Br", "36f", 0.0338, 0.2004, 0.3931]], "relaxed_in": "r²SCAN+rVV10", "starting_structure": "a measured one from the Crystallography Open Database"}, "ground_state": {"method": "r²SCAN+rVV10", "program": "dft", "energy_above_hull_meV_per_atom": 0, "magnetic_order": "none"}, "notes_on_the_results": {"notes": ["Every transition is moved up by 0.50 eV, which makes the least direct gap 4.85 eV, as in HSE06. The band gap in HSE06 is 4.77 eV, and without phonons nothing is absorbed between the two.", "The transition across r²SCAN+rVV10's least direct gap, at Γ, is weak: its Kane energy 2|p|²/m is 0.86 eV, as a mean over polarisations (0.00 across c and 2.6 along c). The first transition at that point whose mean Kane energy is 1 eV or more lies 0.59 eV higher. But absorption is strong just above that gap, so the transition across the least direct gap doesn't describe the edge.", "Up to 12 eV, the mean ε₂, smoothed, has peaks of 4.2 at 5.0 eV, 5.5 at 5.9 eV and 3.5 at 8.8 eV.", "Spin–orbit coupling, which is left out, narrows the least direct gap by 0.92 eV, and may move the onsets by as much."]}, "run_times": {"this_property": ["HSE06 single point with band energies (22 atoms, 2×2×2 k-mesh, bands at 2 k-points): 23 s on 32 vCPUs (AMD EPYC).", "r²SCAN+rVV10 single point with independent-particle optics, 2 runs (22 atoms, 3×3×3 k-mesh): 41 s (1 k-point for the optics, 64 empty bands) and 12 min (138 empty bands) on 4 vCPUs (AMD EPYC).", "Together these used 64 vCPU-minutes."]}}